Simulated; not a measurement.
{"formula": "Rb2Cu3PdF12", "space_group": "R-3m", "property": "relaxed structure and formation energy", "method": {"name": "r²SCAN", "program": "dft", "known_error": "On oxides and halides in our tests, it missed measured formation enthalpies by 0.07 eV per atom and volumes by 1% on average. Its competing phases and elements may have used any of our builds. Put on one zero, their energies agreed within 0.13 meV per atom in nine of ten, but about one magnetic run in fifty ended in another state."}, "notes": ["A learned potential took the relaxation's first steps, and DFT finished it. No distortion of lower symmetry was looked for, except any that an order of spins or orbitals brings, so the crystal may be unstable against one.", "The hull is built from a list of measured and predicted phases of these elements, in the same method. Most of those were relaxed by a learned potential and then loosely by DFT, which in a few left the potential's cell as it was.", "In our tests the cohesive energies of 22 transition metals missed by 0.4 eV per atom on average, and a compound carries its elements' errors in proportion.", "A label such as F1 counts that element's sites, in the structure's order.", "The formation energy is relative to bcc Rb, fcc Cu, fcc Pd (ferromagnetic in r²SCAN, unlike the real metal; the moments lower that metal by about 10 meV per Pd atom) and F₂ molecules.", "Our list of phases has no other structure of this formula, so none was compared.", "Its gap is called direct or indirect in the zone of the magnetic cell, which is twice as large as the crystal's primitive cell and folds its bands.", "r²SCAN can choose the wrong magnetic order, or give one to a crystal that really has none."], "caution": "Some of these results are doubtful; see the notes after them.", "values": {"formation_energy_eV_per_atom": -2.077, "energy_above_hull_meV_per_atom": 9, "cohesive_energy_eV_per_atom": 3.62, "band_gap_eV": 1.26, "gap_is_direct": true, "least_direct_gap_eV": 1.26, "density_g_per_cm3": 4.17, "volume_Å3_per_atom": 15.41, "magnetic_order": "antiferromagnetic", "kind_of_order_is_decided_in_this_method": false, "net_moment_μB_per_formula_unit": 0.0, "dimensions_of_bonding": 3, "is_polar": false, "nearest_neighbours_Å": {"Cu–F": 1.89, "Pd–F": 1.93, "Rb–F": 2.99}, "neighbours": {"Rb": "15 F (3 at 2.99, 3 at 3.29 and 9 at 3.53 Å)", "Cu": "6 F (4 at 1.89 and 2 at 2.22 Å) [CuF₆ octahedron, uneven bonds, angles 85 to 95°]", "Pd": "6 F at 1.93 Å [PdF₆ octahedron]", "F1": "2 Cu at 1.89 Å (135° apart) and 1 Rb at 2.99 Å", "F2": "1 Pd at 1.93 Å, 1 Cu at 2.22 Å (Pd–F–Cu 135°) and 3 Rb (1 at 3.29 and 2 at 3.53 Å)"}, "shortest_distances_of_other_pairs_Å": {"Cu–Cu": 3.5, "Cu–Pd": 3.84}, "lowest_mixture_of_other_formulas": [{"formula": "CuF2", "space_group": "P2_1/c", "share_of_atoms": 0.5, "formation_energy_eV_per_atom": -1.833, "structure_is_from": "the Materials Project"}, {"formula": "Rb2PdF6", "space_group": "Fm-3m", "share_of_atoms": 0.5, "formation_energy_eV_per_atom": -2.34, "structure_is_from": "the Materials Project"}], "energy_above_that_mixture_meV_per_atom": 9}, "structure": {"cell": {"a": 7.005, "c": 19.575}, "sites": [["Rb", "6c", 0, 0, 0.391], ["Cu", "9d", 0.5, 0, 0.5], ["Pd", "3a", 0, 0, 0], ["F", "18h", 0.1321, 0.8679, 0.1879], ["F", "18h", 0.1323, 0.8677, 0.9449]], "relaxed_in": "r²SCAN", "before_relaxation": {"source": "a calculated one from the Alexandria database", "space_group": "R-3m", "cell": {"a": 7.106, "c": 19.773}, "sites": [["Rb", "6c", 0, 0, 0.3874], ["Cu", "9d", 0.5, 0, 0.5], ["Pd", "3a", 0, 0, 0], ["F", "18h", 0.1335, 0.8665, 0.1884], ["F", "18h", 0.1335, 0.8665, 0.9447]]}}, "notes_on_the_results": {"notes": ["Through its 6 F, Cu shares corners with 4 Cu (Cu–F–Cu 135°) and 2 Pd. Through its 6 F, Pd shares corners with 6 Cu. That count leaves out Rb.", "The magnetic order is undecided, since the lowest states are too close to rank with confidence.", "The gap depends on the order: in r²SCAN and on the same k-points, another state, with a net moment of 1.0 μB per formula unit, has a gap that is 0.17 eV narrower.", "In its magnetic order, a distortion shifts atoms by up to 0.04 Å, which is averaged out in the structure that is given.", "Without a U, the gap in r²SCAN of a compound with moments on an open d shell can be several times too narrow."]}, "run_times": {"relaxation_and_ground_state": ["The learned potential PET-MAD, first guess at the structure, which DFT may not use (18 atoms): 8 s on 4 vCPUs (AMD EPYC).", "r²SCAN single point, 5 runs (18 atoms): from 14 s (50 k-points, light settings) to 32 s (50 k-points, spin-polarised, light settings) on 4 vCPUs (Intel Xeon), summing to 2.1 min.", "r²SCAN single point, 8 runs (spin-polarised): from 14 s (36 atoms, 25 k-points, light settings) to 63 s (36 atoms, 100 k-points) on 16 vCPUs (Intel Xeon), summing to 3.9 min.", "r²SCAN relaxation, 3 runs (spin-polarised): from 22 s (18 atoms, 108 k-points, 7 steps) to 36 s (36 atoms, 18 k-points, 7 steps) on 16 vCPUs (Intel Xeon), summing to 81 s.", "r²SCAN single point with band energies, 3 runs (36 atoms, 100 k-points, spin-polarised): from 2.0 min (bands at 15 k-points) to 2.7 min (bands at 44 k-points) on 16 vCPUs (Intel Xeon), summing to 7.1 min.", "Together these used 3.5 vCPU-hours."]}}